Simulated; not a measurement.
{"series": "The residual resistivity of Al3Sc (L12) with C between the sites", "what_changes": "their number", "about": "These values are gathered from the members' own records, and the series may have further members that aren't given here. A pair of members is compared in the methods that have both. The methods disagree on it if two put it in opposite orders, each by more than any stated margin, and it's otherwise too close to tell if one is within that margin. Signs are counted likewise. A percentage is null where the mean size is within the margin. Agreement between methods doesn't show that they're right.", "quantities": [{"quantity": "the residual resistivity, in µΩ·cm", "methods_and_checks": ["The Kubo–Greenwood formula on plane-wave DFT in VASP, with our own extrapolation from an added scattering rate η to none, in three random supercells of about 200 sites, with their atoms at rest after relaxations by a learned potential and then PBEsol. That potential alone chose the place between the sites. The cells' scatter leaves a value unsure by several per cent or more, in all the methods alike, so close members' order is unsure. We didn't calculate whether a crystal would hold so much disorder. We compared about 680 of our results with about 3 defects for each 100 sites, in PBEsol, with the dilute limit by another method and program, which they needn't match exactly. In hosts with ample carriers, about 530 defects with no spin gave a median of 0.99 times that limit, with four fifths between 0.78 and 1.22 times, and all between 0.3 and 2.5. Another 70 weak scatterers, whose limit is under 5 µΩ·cm, gave 0.8 to 2.3 times, and 34 that were run with spin 0.2 to 1.9. In semimetals and other hosts with few carriers, 46 gave 0.1 to 3.3 times. That leaves out the cases that we call unresolved and ten whose guests lay in another place, and no larger amount was compared. The functionals share these errors, so their spread is no bound on them. This method narrowly passed its lab check on crystals. r²SCAN (or PBEsol, for three with moments) was off by a factor of 1.32 on average, where our limit for passing is 1.35, against the measured residual resistivities of 21 crystals with 2 to 26% of vacancies or solutes. It gave 0.6 to 1.3 times the measured value, but 3.5 times for one nitride whose perfect crystal is unstable. It put in the right order all ten pairs that differ only in amount, and whose measured values differ by over 20%. None had interstitials or exchanged atoms, and none was of NiAl, TiN, Ru, Mo, Rh or Ir."], "members": [{"member": "2.9 for each 100 of all its sites", "r²SCAN": 30.8, "PBEsol": 30.7, "LDA": 30.6}, {"member": "5.8 for each 100 of all its sites", "r²SCAN": 74.2, "PBEsol": 70.9, "LDA": 70.6}, {"member": "12.0 for each 100 of all its sites", "r²SCAN": 108.0, "PBEsol": 104.0, "LDA": 104.0}], "agreement": {"margin": 2.0, "all methods": {"on_each_member's_sign": {"agree": 3, "disagree": 0}, "on_each_pair's_order": {"agree": 3, "disagree": 0}}, "PBEsol against r²SCAN": {"on_each_member's_sign": {"agree": 3, "disagree": 0}, "on_each_pair's_order": {"agree": 3, "disagree": 0}, "mean_difference": -2.47, "mean_absolute_difference_as_percent_of_the_mean_size": 3.5, "mean_absolute_difference_in_changes_between_members_as_percent_of_their_mean_size": 5.1}, "LDA against r²SCAN": {"on_each_member's_sign": {"agree": 3, "disagree": 0}, "on_each_pair's_order": {"agree": 3, "disagree": 0}, "mean_difference": -2.6, "mean_absolute_difference_as_percent_of_the_mean_size": 3.7, "mean_absolute_difference_in_changes_between_members_as_percent_of_their_mean_size": 4.9}}}]}